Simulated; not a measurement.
{"formula": "ZrIn2", "space_group": "Pnma", "property": "orbital make-up of the electronic states", "method": {"name": "r²SCAN, with Löwdin's projections of the states", "program": "our DFT code", "known_error": "In our tests on 61 crystals, our DFT code and VASP agreed within 0.05 eV on a centre and 1 point on a share nine times in ten, but another choice of orbitals often changes a share by 10 to 60% of itself, and typically moves a centre by 0.1 eV, or by 0.3 for an early metal's d and 0.7 for a metal's p."}, "notes": ["Our DFT code projects the states on free atoms' orbitals, made orthogonal by Löwdin's method, and our own script averages over energy, so counts and shares are approximate.", "A shell's centre is the mean energy of the middle 80% of its filled states, over all its element's atoms, and its marks are the means around their 10% and 90% points. Its count includes its share of the bonds, so a formally empty shell has one too.", "Energies are from the Fermi level, and states are counted down to −17 eV. A shell may have gaps between its marks, so its centre is a mean and needn't be a level. Weight in a distant band can pull a mark far out, and the centre too.", "Densities of states are of both spins, and are converged to about 5%, except beside narrow peaks and in dips. Those at the Fermi level are averaged over about 0.1 eV, so beside a steep edge they take in its tail.", "The rest of the states lies in shells that aren't named, such as most elements' outer s, or in no orbital, as between the atoms. Most metals' empty p shells aren't projected on, so their neighbours' counts and shares take in part of that weight.", "These states are calculated without spin–orbit coupling, which would split In 5p."], "caution": "The crystal's structure or ground state is in some doubt; see the notes after the results.", "values": {"filled_shells": {"Zr 4d": {"electrons_per_atom": 3.2, "centre_eV": -1.59, "lower_mark_eV": -4.9, "upper_mark_eV": -0.4}, "In 5s": {"electrons_per_atom": 1.1, "centre_eV": -5.73, "lower_mark_eV": -8.7, "upper_mark_eV": -2.3}, "In 5p": {"electrons_per_atom": 2.1, "centre_eV": -3.04, "lower_mark_eV": -7.3, "upper_mark_eV": -0.8}}, "states_at_the_fermi_level_per_eV_per_atom": 0.35, "mean_states_per_eV_per_atom_in_ranges_from_the_fermi_level": {"−1.5 to 0 eV": 0.72, "−0.3 to 0 eV": 0.37, "0 to 0.3 eV": 0.35, "0 to 1.5 eV": 0.42}, "shares_at_the_fermi_level_percent": {"Zr 4d": 67, "In 5p": 26, "In 5s": 4, "the rest": 3}, "states_at_the_fermi_level_per_eV_per_atom_of_its_element": {"Zr 4d": 0.7, "In 5s": 0.022, "In 5p": 0.14}}, "structure": {"cell": {"a": 6.232, "b": 4.274, "c": 10.076}, "sites": [["Zr", "4c", 0.1165, 0.25, 0.1036], ["In", "4c", 0.1234, 0.25, 0.4333], ["In", "4c", 0.1541, 0.25, 0.77]], "relaxed_in": "r²SCAN", "starting_structure": "a calculated one from the Alexandria database"}, "ground_state": {"method": "r²SCAN", "program": "our DFT code", "energy_above_hull_meV_per_atom": 11, "magnetic_order": "none"}, "notes_on_the_results": {"notes": ["Within 1.5 eV of the Fermi level the density of states, per eV and atom and averaged over about 0.1 eV, is highest (1.08) at −1.00 eV. It stays above half of that from −2.12 to −0.43 eV, which reaches beyond those 1.5 eV. Within 1.5 eV of the Fermi level it is lowest (0.32) at +0.50 eV.", "The remaining notes are on the crystal's structure and ground state.", "The crystal lies 11 meV per atom above another structure of this formula, one from the Materials Project in space group I4_1/amd."]}, "run_times": {"this_property": ["Our DFT code, r²SCAN single point with density of states (12 atoms, 192 k-points, 1,155-point k-mesh for the density of states): 82 s on 16 vCPUs (Intel Xeon)."]}}